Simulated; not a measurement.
{"series": "Nb on W in 2H-WS₂", "what_changes": "the dopant's concentration, and with it the shape of its ordered array", "about": "These values are gathered from the members' own records, and the series may have further members that aren't given here. A pair of members is compared in the methods that have both. The methods disagree on it if two put it in opposite orders, each by more than any stated margin, and it's otherwise too close to tell if one is within that margin. Signs are counted likewise. A percentage is null where the mean size is within the margin. Agreement between methods doesn't show that they're right.", "quantities": [{"quantity": "free electrons for each dopant, with holes negative", "methods_and_checks": ["Plane-wave PAW calculations in VASP 6.6.1 (our patched build) of ordered supercells with the undoped lattice, on r²SCAN's structures (with rVV10 in a layered host), with no spin–orbit coupling. Our own script unfolds their bands onto the host's."], "members": [{"member": "2% of the W sites (3.7×10²⁰ cm⁻³)", "r²SCAN": -1.0, "TASK": -1.0, "LAK": -1.0}, {"member": "3.12% of the W sites (5.7×10²⁰ cm⁻³)", "HSE06": -1.0, "r²SCAN": -1.0, "TASK": -1.0, "LAK": -1.0}, {"member": "4.17% of the W sites (7.7×10²⁰ cm⁻³)", "HSE06": -1.0, "r²SCAN": -1.0, "TASK": -1.0, "LAK": -1.0}, {"member": "12.5% of the W sites (2.3×10²¹ cm⁻³)", "HSE06": -1.0, "r²SCAN": -1.0, "TASK": -1.0, "LAK": -1.0}], "agreement": {"margin": 0.15, "all methods": {"on_each_member's_sign": {"agree": 4, "disagree": 0}, "on_each_pair's_order": {"agree": 0, "disagree": 0, "too_close_to_tell": 6}}, "TASK against r²SCAN": {"on_each_member's_sign": {"agree": 4, "disagree": 0}, "on_each_pair's_order": {"agree": 0, "disagree": 0, "too_close_to_tell": 6}, "mean_difference": 0.0, "mean_absolute_difference_as_percent_of_the_mean_size": 0.0, "mean_absolute_difference_in_changes_between_members_as_percent_of_their_mean_size": null}, "LAK against r²SCAN": {"on_each_member's_sign": {"agree": 4, "disagree": 0}, "on_each_pair's_order": {"agree": 0, "disagree": 0, "too_close_to_tell": 6}, "mean_difference": 0.0, "mean_absolute_difference_as_percent_of_the_mean_size": 0.0, "mean_absolute_difference_in_changes_between_members_as_percent_of_their_mean_size": null}, "HSE06 against r²SCAN": {"on_each_member's_sign": {"agree": 3, "disagree": 0}, "on_each_pair's_order": {"agree": 0, "disagree": 0, "too_close_to_tell": 3}, "mean_difference": 0.0, "mean_absolute_difference_as_percent_of_the_mean_size": 0.0, "mean_absolute_difference_in_changes_between_members_as_percent_of_their_mean_size": null}}}, {"quantity": "the change in the gap between the host's band edges, at the undoped lattice, in eV", "methods_and_checks": ["Plane-wave PAW calculations in VASP 6.6.1 (our patched build) of ordered supercells with the undoped lattice, on r²SCAN's structures (with rVV10 in a layered host), with no spin–orbit coupling. Our own script unfolds their bands onto the host's. None of these functionals has the carriers' dynamical screening, which narrows a real doped crystal's gap, and only the hybrid has part of their exchange. The gap's narrowing by carriers missed our check: for Si in β-Ga₂O₃ and Zn in GaAs, HSE06 gave only about 12% of that inferred from measurements, and the meta-GGAs about 5%. For 11 isovalent dopants in tetrahedral hosts and In₂O₃, HSE06's change of gap, with the lattice free, always had the measured sign, and a median error of 0.02 eV, or 18% (15 to 34% in the meta-GGAs). It missed our check on the differences between one host's dopants. The array's shape matters. For 147 dopants in two shapes of cell, scaled to one concentration, r²SCAN's change of gap differed by a median of 0.012 eV (28% of it), and for one in ten by over 0.04 eV, or more than its own size. The edges are the host's own, at Γ and at 0.53 of the way from Γ to K, and each is the mean of any states that the dopant splits, at one k-point of the cell. Its own states, a split-off one or another valley may lie further into the gap."], "members": [{"member": "2% of the W sites (3.7×10²⁰ cm⁻³)", "r²SCAN": -0.025, "TASK": -0.032, "LAK": -0.028}, {"member": "3.12% of the W sites (5.7×10²⁰ cm⁻³)", "HSE06": -0.087, "r²SCAN": -0.034, "TASK": -0.045, "LAK": -0.039}, {"member": "4.17% of the W sites (7.7×10²⁰ cm⁻³)", "HSE06": -0.087, "r²SCAN": -0.045, "TASK": -0.06, "LAK": -0.051}, {"member": "12.5% of the W sites (2.3×10²¹ cm⁻³)", "HSE06": -0.209, "r²SCAN": -0.119, "TASK": -0.151, "LAK": -0.132}], "agreement": {"margin": 0.01, "all methods": {"on_each_member's_sign": {"agree": 4, "disagree": 0}, "on_each_pair's_order": {"agree": 4, "disagree": 0, "too_close_to_tell": 2}}, "TASK against r²SCAN": {"on_each_member's_sign": {"agree": 4, "disagree": 0}, "on_each_pair's_order": {"agree": 5, "disagree": 0, "too_close_to_tell": 1}, "mean_difference": -0.0163, "mean_absolute_difference_as_percent_of_the_mean_size": 29.1, "mean_absolute_difference_in_changes_between_members_as_percent_of_their_mean_size": 27.0}, "LAK against r²SCAN": {"on_each_member's_sign": {"agree": 4, "disagree": 0}, "on_each_pair's_order": {"agree": 5, "disagree": 0, "too_close_to_tell": 1}, "mean_difference": -0.00675, "mean_absolute_difference_as_percent_of_the_mean_size": 12.1, "mean_absolute_difference_in_changes_between_members_as_percent_of_their_mean_size": 10.6}, "HSE06 against r²SCAN": {"on_each_member's_sign": {"agree": 3, "disagree": 0}, "on_each_pair's_order": {"agree": 2, "disagree": 0, "too_close_to_tell": 1}, "mean_difference": -0.0617, "mean_absolute_difference_as_percent_of_the_mean_size": 93.4, "mean_absolute_difference_in_changes_between_members_as_percent_of_their_mean_size": 56.5}}}, {"quantity": "the change in the gap once the lattice is free, in eV", "methods_and_checks": ["Plane-wave PAW calculations in VASP 6.6.1 (our patched build) of ordered supercells with the undoped lattice, on r²SCAN's structures (with rVV10 in a layered host), with no spin–orbit coupling. Our own script unfolds their bands onto the host's. None of these functionals has the carriers' dynamical screening, which narrows a real doped crystal's gap, and only the hybrid has part of their exchange. The gap's narrowing by carriers missed our check: for Si in β-Ga₂O₃ and Zn in GaAs, HSE06 gave only about 12% of that inferred from measurements, and the meta-GGAs about 5%. For 11 isovalent dopants in tetrahedral hosts and In₂O₃, HSE06's change of gap, with the lattice free, always had the measured sign, and a median error of 0.02 eV, or 18% (15 to 34% in the meta-GGAs). It missed our check on the differences between one host's dopants. The array's shape matters. For 147 dopants in two shapes of cell, scaled to one concentration, r²SCAN's change of gap differed by a median of 0.012 eV (28% of it), and for one in ten by over 0.04 eV, or more than its own size. The edges are the host's own, at Γ and at 0.53 of the way from Γ to K, and each is the mean of any states that the dopant splits, at one k-point of the cell. Its own states, a split-off one or another valley may lie further into the gap. To that is added the undoped host's change of gap, in r²SCAN+rVV10, under the strain that would free the doped cell."], "members": [{"member": "2% of the W sites (3.7×10²⁰ cm⁻³)", "r²SCAN": -0.05, "TASK": -0.057, "LAK": -0.053}, {"member": "3.12% of the W sites (5.7×10²⁰ cm⁻³)", "HSE06": -0.125, "r²SCAN": -0.072, "TASK": -0.083, "LAK": -0.076}, {"member": "4.17% of the W sites (7.7×10²⁰ cm⁻³)", "HSE06": -0.133, "r²SCAN": -0.091, "TASK": -0.106, "LAK": -0.097}, {"member": "12.5% of the W sites (2.3×10²¹ cm⁻³)", "HSE06": -0.29, "r²SCAN": -0.199, "TASK": -0.232, "LAK": -0.212}], "agreement": {"margin": 0.01, "all methods": {"on_each_member's_sign": {"agree": 4, "disagree": 0}, "on_each_pair's_order": {"agree": 5, "disagree": 0, "too_close_to_tell": 1}}, "TASK against r²SCAN": {"on_each_member's_sign": {"agree": 4, "disagree": 0}, "on_each_pair's_order": {"agree": 6, "disagree": 0}, "mean_difference": -0.0165, "mean_absolute_difference_as_percent_of_the_mean_size": 16.0, "mean_absolute_difference_in_changes_between_members_as_percent_of_their_mean_size": 17.6}, "LAK against r²SCAN": {"on_each_member's_sign": {"agree": 4, "disagree": 0}, "on_each_pair's_order": {"agree": 6, "disagree": 0}, "mean_difference": -0.0065, "mean_absolute_difference_as_percent_of_the_mean_size": 6.3, "mean_absolute_difference_in_changes_between_members_as_percent_of_their_mean_size": 6.9}, "HSE06 against r²SCAN": {"on_each_member's_sign": {"agree": 3, "disagree": 0}, "on_each_pair's_order": {"agree": 2, "disagree": 0, "too_close_to_tell": 1}, "mean_difference": -0.062, "mean_absolute_difference_as_percent_of_the_mean_size": 51.4, "mean_absolute_difference_in_changes_between_members_as_percent_of_their_mean_size": 38.6}}}, {"quantity": "the Fermi level's depth into the valence band, in eV", "methods_and_checks": ["Plane-wave PAW calculations in VASP 6.6.1 (our patched build) of ordered supercells with the undoped lattice, on r²SCAN's structures (with rVV10 in a layered host), with no spin–orbit coupling. Our own script unfolds their bands onto the host's. The rise of the absorption edge, or of the Fermi level over the valence edge, missed our check: for 10 donors in oxides and GaN, HSE06's was always above the measured one, by a median of 0.24 eV, or 82%, and the meta-GGAs' by 0.23 to 0.29 eV. It had the right order in 39 of the 41 pairs of one lab's samples that differ by over 0.05 eV. Between two shapes of cell, for 120 donors and acceptors in r²SCAN, the dopant's effect on the Fermi level differed by a median of 0.006 eV (2% of its depth), and for one in ten by over 0.04 eV (9%). Its effect on the mass differed by under 4% of the mass for nine in ten. "], "members": [{"member": "2% of the W sites (3.7×10²⁰ cm⁻³)", "r²SCAN": 0.249, "TASK": 0.258, "LAK": 0.258}, {"member": "3.12% of the W sites (5.7×10²⁰ cm⁻³)", "HSE06": 0.362, "r²SCAN": 0.328, "TASK": 0.339, "LAK": 0.339}, {"member": "4.17% of the W sites (7.7×10²⁰ cm⁻³)", "HSE06": 0.448, "r²SCAN": 0.4, "TASK": 0.414, "LAK": 0.413}], "agreement": {"margin": 0.03, "all methods": {"on_each_member's_sign": {"agree": 3, "disagree": 0}, "on_each_pair's_order": {"agree": 3, "disagree": 0}}, "TASK against r²SCAN": {"on_each_member's_sign": {"agree": 3, "disagree": 0}, "on_each_pair's_order": {"agree": 3, "disagree": 0}, "mean_difference": 0.0113, "mean_absolute_difference_as_percent_of_the_mean_size": 3.5, "mean_absolute_difference_in_changes_between_members_as_percent_of_their_mean_size": 3.3}, "LAK against r²SCAN": {"on_each_member's_sign": {"agree": 3, "disagree": 0}, "on_each_pair's_order": {"agree": 3, "disagree": 0}, "mean_difference": 0.011, "mean_absolute_difference_as_percent_of_the_mean_size": 3.4, "mean_absolute_difference_in_changes_between_members_as_percent_of_their_mean_size": 2.6}, "HSE06 against r²SCAN": {"on_each_member's_sign": {"agree": 2, "disagree": 0}, "on_each_pair's_order": {"agree": 1, "disagree": 0}, "mean_difference": 0.041, "mean_absolute_difference_as_percent_of_the_mean_size": 11.3, "mean_absolute_difference_in_changes_between_members_as_percent_of_their_mean_size": 19.4}}}, {"quantity": "the holes' optical mass, in free electron masses", "methods_and_checks": ["Plane-wave PAW calculations in VASP 6.6.1 (our patched build) of ordered supercells with the undoped lattice, on r²SCAN's structures (with rVV10 in a layered host), with no spin–orbit coupling. Our own script unfolds their bands onto the host's. The masses missed our check against measured plasma energies: for 10 pairs of host and dopant, HSE06's median error was 32%, and the meta-GGAs' 19 to 34%. In HSE06, Mo in In₂O₃ got no mass, and counts as a miss. P in Ge was within 1%, Sn in In₂O₃ about 10% too light, C in GaAs 45% too heavy, and Nb in SrTiO₃ 65% too light. Two labs' masses for Al in ZnO themselves differ by a factor of 1.8. Between two shapes of cell, for 120 donors and acceptors in r²SCAN, the dopant's effect on the Fermi level differed by a median of 0.006 eV (2% of its depth), and for one in ten by over 0.04 eV (9%). Its effect on the mass differed by under 4% of the mass for nine in ten."], "members": [{"member": "2% of the W sites (3.7×10²⁰ cm⁻³)", "r²SCAN": 0.717, "TASK": 0.687, "LAK": 0.698}, {"member": "3.12% of the W sites (5.7×10²⁰ cm⁻³)", "HSE06": 0.679, "r²SCAN": 0.756, "TASK": 0.726, "LAK": 0.734}, {"member": "4.17% of the W sites (7.7×10²⁰ cm⁻³)", "HSE06": 0.71, "r²SCAN": 0.786, "TASK": 0.754, "LAK": 0.768}], "agreement": {"margin": 0.06, "all methods": {"on_each_member's_sign": {"agree": 3, "disagree": 0}, "on_each_pair's_order": {"agree": 1, "disagree": 0, "too_close_to_tell": 2}}, "TASK against r²SCAN": {"on_each_member's_sign": {"agree": 3, "disagree": 0}, "on_each_pair's_order": {"agree": 1, "disagree": 0, "too_close_to_tell": 2}, "mean_difference": -0.0307, "mean_absolute_difference_as_percent_of_the_mean_size": 4.1, "mean_absolute_difference_in_changes_between_members_as_percent_of_their_mean_size": null}, "LAK against r²SCAN": {"on_each_member's_sign": {"agree": 3, "disagree": 0}, "on_each_pair's_order": {"agree": 1, "disagree": 0, "too_close_to_tell": 2}, "mean_difference": -0.0197, "mean_absolute_difference_as_percent_of_the_mean_size": 2.6, "mean_absolute_difference_in_changes_between_members_as_percent_of_their_mean_size": null}, "HSE06 against r²SCAN": {"on_each_member's_sign": {"agree": 2, "disagree": 0}, "on_each_pair's_order": {"agree": 0, "disagree": 0, "too_close_to_tell": 1}, "mean_difference": -0.0765, "mean_absolute_difference_as_percent_of_the_mean_size": 9.9, "mean_absolute_difference_in_changes_between_members_as_percent_of_their_mean_size": null}}}, {"quantity": "the holes' optical mass over that of the undoped host's rigid bands with as many, less one, in %", "methods_and_checks": ["Plane-wave PAW calculations in VASP 6.6.1 (our patched build) of ordered supercells with the undoped lattice, on r²SCAN's structures (with rVV10 in a layered host), with no spin–orbit coupling. Our own script unfolds their bands onto the host's. Between two shapes of cell, for 120 donors and acceptors in r²SCAN, the dopant's effect on the Fermi level differed by a median of 0.006 eV (2% of its depth), and for one in ten by over 0.04 eV (9%). Its effect on the mass differed by under 4% of the mass for nine in ten."], "members": [{"member": "2% of the W sites (3.7×10²⁰ cm⁻³)", "r²SCAN": 2.0, "TASK": 1.0, "LAK": 2.0}, {"member": "3.12% of the W sites (5.7×10²⁰ cm⁻³)", "HSE06": -2.0, "r²SCAN": 2.0, "TASK": 1.0, "LAK": 2.0}, {"member": "4.17% of the W sites (7.7×10²⁰ cm⁻³)", "HSE06": -2.0, "r²SCAN": 2.0, "TASK": 2.0, "LAK": 2.0}], "agreement": {"margin": 8.0, "all methods": {"on_each_member's_sign": {"agree": 0, "disagree": 0, "too_close_to_tell": 3}, "on_each_pair's_order": {"agree": 0, "disagree": 0, "too_close_to_tell": 3}}, "TASK against r²SCAN": {"on_each_member's_sign": {"agree": 0, "disagree": 0, "too_close_to_tell": 3}, "on_each_pair's_order": {"agree": 0, "disagree": 0, "too_close_to_tell": 3}, "mean_difference": -0.667, "mean_absolute_difference_as_percent_of_the_mean_size": null, "mean_absolute_difference_in_changes_between_members_as_percent_of_their_mean_size": null}, "LAK against r²SCAN": {"on_each_member's_sign": {"agree": 0, "disagree": 0, "too_close_to_tell": 3}, "on_each_pair's_order": {"agree": 0, "disagree": 0, "too_close_to_tell": 3}, "mean_difference": 0.0, "mean_absolute_difference_as_percent_of_the_mean_size": null, "mean_absolute_difference_in_changes_between_members_as_percent_of_their_mean_size": null}, "HSE06 against r²SCAN": {"on_each_member's_sign": {"agree": 0, "disagree": 0, "too_close_to_tell": 2}, "on_each_pair's_order": {"agree": 0, "disagree": 0, "too_close_to_tell": 1}, "mean_difference": -4.0, "mean_absolute_difference_as_percent_of_the_mean_size": null, "mean_absolute_difference_in_changes_between_members_as_percent_of_their_mean_size": null}}}, {"quantity": "the lattice's mean linear strain over the dopants' density, in Å³", "methods_and_checks": ["r²SCAN+rVV10 in VASP 6.6.1 (our patched build): the stress of an ordered supercell, relaxed at the undoped lattice, over the host's stiffness. Against measured lattices, for 17 dopants in Si, Ge, diamond, GaAs, GaSb and two oxides, the median error in the strain over the dopants' density was 0.25 Å³, or 9%, with every sign right, which passed our check. In those oxides, Nb's in SrTiO₃ was 1% too large, and Sn's in In₂O₃ 37% too small. It has no layered host."], "members": [{"member": "2% of the W sites (3.7×10²⁰ cm⁻³)", "r²SCAN+rVV10": -1.14}, {"member": "3.12% of the W sites (5.7×10²⁰ cm⁻³)", "r²SCAN+rVV10": -0.98}, {"member": "4.17% of the W sites (7.7×10²⁰ cm⁻³)", "r²SCAN+rVV10": -0.72}, {"member": "12.5% of the W sites (2.3×10²¹ cm⁻³)", "r²SCAN+rVV10": 0.36}]}, {"quantity": "the strain across c over the dopants' density, in Å³", "methods_and_checks": ["r²SCAN+rVV10 in VASP 6.6.1 (our patched build): the stress of an ordered supercell, relaxed at the undoped lattice, over the host's stiffness. Against measured lattices, for 17 dopants in Si, Ge, diamond, GaAs, GaSb and two oxides, the median error in the strain over the dopants' density was 0.25 Å³, or 9%, with every sign right, which passed our check. In those oxides, Nb's in SrTiO₃ was 1% too large, and Sn's in In₂O₃ 37% too small. It has no layered host."], "members": [{"member": "2% of the W sites (3.7×10²⁰ cm⁻³)", "r²SCAN+rVV10": 4.28}, {"member": "3.12% of the W sites (5.7×10²⁰ cm⁻³)", "r²SCAN+rVV10": 4.26}, {"member": "4.17% of the W sites (7.7×10²⁰ cm⁻³)", "r²SCAN+rVV10": 4.19}, {"member": "12.5% of the W sites (2.3×10²¹ cm⁻³)", "r²SCAN+rVV10": 3.5}]}, {"quantity": "the strain along c over the dopants' density, in Å³", "methods_and_checks": ["r²SCAN+rVV10 in VASP 6.6.1 (our patched build): the stress of an ordered supercell, relaxed at the undoped lattice, over the host's stiffness. Against measured lattices, for 17 dopants in Si, Ge, diamond, GaAs, GaSb and two oxides, the median error in the strain over the dopants' density was 0.25 Å³, or 9%, with every sign right, which passed our check. In those oxides, Nb's in SrTiO₃ was 1% too large, and Sn's in In₂O₃ 37% too small. It has no layered host."], "members": [{"member": "2% of the W sites (3.7×10²⁰ cm⁻³)", "r²SCAN+rVV10": -11.98}, {"member": "3.12% of the W sites (5.7×10²⁰ cm⁻³)", "r²SCAN+rVV10": -11.46}, {"member": "4.17% of the W sites (7.7×10²⁰ cm⁻³)", "r²SCAN+rVV10": -10.53}, {"member": "12.5% of the W sites (2.3×10²¹ cm⁻³)", "r²SCAN+rVV10": -5.9}]}]}